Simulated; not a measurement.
{"formula": "Hg4InBr", "space_group": "P-1", "property": "plasma frequency and Fermi velocity", "method": {"name": "r²SCAN", "program": "The DFT code and BoltzTraP2 26.3.1", "known_error": "In our tests on 28 metals, its plasma frequencies missed the measured ones by 13% in the median and were mostly too high, most of all in the magnets Fe and FeSn, at 1.7 and 2.6 times the measured."}, "notes": ["BoltzTraP2 interpolated the bands from 1756 irreducible k-points. The sums over the Fermi surface are at 300 K, without spin–orbit coupling. The plasma frequency is Drude's, unscreened. All electrons are taken to have one mean free path λ, which isn't calculated. Correlations that make electrons heavier are left out.", "The remaining notes are on the crystal's structure and ground state.", "The crystal's structure is within 0.1 Å of space group C2/m."], "caution": "Some of these results are doubtful; see the notes after them.", "values": {"plasma_frequency_eV": 1.48, "rms_fermi_velocity_1e5_m_per_s": 4.66, "resistivity_times_mean_free_path_1e-16_ohm_m2": 120, "lowest_plasma_frequency_eV": 1.13, "highest_plasma_frequency_eV": 1.95, "resistivity_times_mean_free_path_along_best_axis_1e-16_ohm_m2": 71.1, "resistivity_times_mean_free_path_along_worst_axis_1e-16_ohm_m2": 190}, "structure": {"cell": {"a": 6.948, "b": 6.123, "c": 5.775, "alpha": 128.4, "beta": 98.36, "gamma": 100.26}, "sites": [["Hg", "2i", 0.3428, 0.388, 0.6255], ["Hg", "2i", 0.3409, 0.9526, 0.7173], ["In", "1a", 0, 0, 0], ["Br", "1c", 0, 0.5, 0]], "relaxed_in": "r²SCAN", "starting_structure": "a calculated one from the Alexandria database"}, "ground_state": {"method": "r²SCAN", "program": "dft", "energy_above_hull_meV_per_atom": 49, "magnetic_order": "none"}, "notes_on_the_results": {"notes": ["The plasma frequency is 1.95 eV at 2° from b, 1.22 normal to the bc plane and 1.13 at 21° from the normal to the ab plane, with a root mean square of 1.48. On their own k-mesh, these sums have 0.12 states per eV and atom at the Fermi level.", "The resistivity times λ is 71.1 × 10⁻¹⁶ Ω m² at 2° from b, 174 at 7° from the normal to the bc plane and 190 at 13° from the normal to the ab plane, with a harmonic mean of 120.", "In this method it has few carriers, whose number rests on a slight overlap of the bands, so these figures are only rough.", "The remaining notes are on the crystal's structure and ground state.", "The crystal's relaxation moved far from the starting structure."]}, "run_times": {"this_property": ["r²SCAN single point with band energies, 5 runs (6 atoms, 280 k-points): from 13 s (bands at 244 k-points) to 68 s (bands at 1,756 k-points) on 16 vCPUs (Intel Xeon), summing to 2.4 min.", "BoltzTraP2, band interpolation and Boltzmann transport, 3 runs (6 atoms, 3 bands): from 5 s (244 irreducible k-points) to 16 s (1,756 irreducible k-points) on 4 vCPUs (Intel Xeon), summing to 26 s.", "Together these used 40 vCPU-minutes."]}}